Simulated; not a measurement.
{"fragment": "Mo((CH3)3CN)(N(CH3)2)", "formula": "MoC6H15N2", "face": "Mo₃Si(110)", "about": "Part of a network of reactions for the thermal atomic layer deposition of Mo3Si on itself. The slab was cut from the crystal at rev-vdW-DF2's lattice (a = 4.891 Å), and is 6.7 Å thick, with its lowest 44% of atoms held and Si outermost. In rev-vdW-DF2 it had the lowest surface energy of 15 endings of 5 low-index faces that aren't polar, each in its smallest cell, at chemical potentials midway between those of the film's equilibria with its two neighbouring solids. In rev-vdW-DF2's tests of this slab with Cl, CO and an adatom, a finer k-mesh than the energies' moved an energy of adsorption by up to 0.008 eV (0.5%), a wider cell (where the site was the same) by 0.005 eV (0.3%), and more held layers by 0.05 eV (3.1%), where the percentages are of those energies' mean size.", "method": "Plane-wave PAW DFT. rev-vdW-DF2 made the structures and vibrations, from starts that learned potentials proposed, and r²SCAN+rVV10, optB88-vdW and RPBE are single points on those structures. optB88-vdW is close kin to rev-vdW-DF2, so their agreement shows little, and RPBE has no dispersion, so it binds large fragments too weakly. A star marks what is adsorbed. Each fragment is alone in its cell on a clean face, where a film that grows is crowded and rough. Energies are electronic, with no zero-point energy unless they say so. The slab is Mo48Si24, with its lowest 32 atoms held, in a cell of 1.35 nm² by 25 Å, with a dipole correction. Its k-mesh is 2×2 shifted for structures and 3×3 shifted for energies, which are extrapolated from a Gaussian smearing of 0.2 eV. Each energy had a search for lower electronic states. rev-vdW-DF2's also tested for a magnet, and the other methods have spin only where it found one. Free molecules and solids were relaxed in rev-vdW-DF2 too, in cells and meshes of their own, and each method has one cutoff for them and the slab. Atoms count as bonded within 1.22 times the sum of their covalent radii plus 0.1 Å, and hollows of different stacking aren't told apart. Wavenumbers are with the slab held still, so by the reduced mass the stretch of a bond to one of its atoms is too low, by up to about half where that atom is much the lighter.", "search": "The learned potential PET-MAD relaxed 112 starts, which were made by docking it at random sites. It then tried 96 changes to the lowest. Another learned potential relaxed 144 more starts. DFT relaxed 5 of the proposed structures.", "known_errors": ["Against 9 binding energies of H, O and small molecules on Ru, Rh and Ir, derived from measurements, the mean absolute error was 0.33 eV (29% of the mean size) in rev-vdW-DF2, 0.49 (43%) in r²SCAN+rVV10, 0.33 (29%) in optB88-vdW and 0.29 (25%) in RPBE. In rev-vdW-DF2, all of them were too strong. RPBE's error is mostly that of NH₃ and two alkanes, which it binds too weakly or not at all. In rev-vdW-DF2, 7 differences between them of over 0.2 eV (0.61 on average) were 25% off, and 100% had the right sign. So rev-vdW-DF2 missed our pass mark (0.2 eV and 25%, with differences under 50% off and 85% right in sign). Trends between faces are barely tested. No measured case had a halogen, a precursor or a large ligand, or was on Mo or a compound.", "In all 26 whole reactions that were checked against tabulated enthalpies (of metal halides, carbonyls and RuO₄), all four methods put the way from the gaseous precursor to the film too far uphill, by a mean 1.6 to 1.9 eV a molecule (47% to 57% of the mean size). Their spread doesn't show this error, and how it's shared among the steps is unknown.", "A random 75 early fragments were searched again, about three times as hard and from another seed. In rev-vdW-DF2 that found a state over 0.1 eV lower (3% of a mean formation energy) in 6 of them, by at most 0.8 eV. The larger ones among them had had about 50 to 65 starts on PET-MAD, where later ones have 112."], "formation_energy_eV": {"reaction": "Mo(solid) + 6 CH4(g) + 2 NH3(g) → Mo((CH3)3CN)(N(CH3)2)* + 7.5 H2(g)", "rev-vdW-DF2": 3.22, "r²SCAN+rVV10": 3.82, "optB88-vdW": 3.02, "RPBE": 5.93, "range": "2.91 eV, 73% of their mean size (0.80 eV without RPBE)", "signs": "agree"}, "in_rev-vdW-DF2": {"bonded": "Mo to 3 Mo and 3 Si; N to 1 Si (×2)", "bonds_to_the_slab_Å": {"Mo1–Mo(s)": [2.43, 2.92, 3.01], "Mo1–Si(s)": [2.59, 2.77, 2.89], "N15–Si(s)": [1.8], "N20–Si(s)": [1.92]}, "own_bonds_Å": {"C2–C6": 1.54, "C6–C7": 1.53, "C6–C11": 1.53, "Mo1–N15": 1.93, "C6–N15": 1.48, "Mo1–N20": 2.2, "C16–N20": 1.49, "N20–C21": 1.48}, "bader_charge_e": -0.96, "bader_charges_e": {"Mo1": 0.81, "C2": 0.02, "C6": 0.37, "C7": 0.01, "C11": 0.01, "N15": -1.47, "C16": 0.28, "N20": -1.32, "C21": 0.29}, "work_function_eV": {"clean": 4.7, "with_it": 3.76}, "d_band_centre_of_the_bonded_atoms_when_clean_eV": -0.36, "largest_move_of_a_slab_atom_Å": 0.2, "poses_and_their_eV_above_it_on_the_structures_mesh": [["Mo to 3 Mo and 3 Si; N to 1 Si (×2)", 0.0], ["Mo to 3 Mo and 2 Si; N to 1 Mo and 1 Si", 0.11], ["Mo to 3 Mo and 3 Si; N to 1 Si", 0.26], ["Mo to 2 Mo and 2 Si; N to 1 Mo", 0.4]], "structure_Å": "Mo1 0.00 0.00 1.01; C2 -1.33 2.77 3.69; H3 -1.79 2.90 4.69; H4 -0.24 2.73 3.81; H5 -1.58 3.65 3.08; C6 -1.86 1.49 3.03; C7 -3.38 1.57 2.86; H8 -3.76 0.65 2.38; H9 -3.66 2.43 2.23; H10 -3.87 1.68 3.84; C11 -1.51 0.26 3.89; H12 -1.97 0.34 4.89; H13 -0.41 0.19 4.03; H14 -1.87 -0.66 3.41; N15 -1.18 1.35 1.73; C16 2.47 0.21 2.82; H17 3.50 -0.10 3.08; H18 1.87 0.24 3.74; H19 2.50 1.21 2.38; N20 1.88 -0.76 1.86; C21 1.85 -2.10 2.48; H22 2.87 -2.40 2.79; H23 1.48 -2.84 1.75; H24 1.20 -2.10 3.36; Mo(s) 0.69 -1.35 -1.58; Mo(s) -1.35 0.09 -1.57; Mo(s) 1.11 1.41 -0.63; Si(s) -1.32 2.29 0.20; Si(s) 2.68 -0.61 0.12; Si(s) -1.32 -2.03 0.09"}, "run_times": ["a search for a fragment's poses with the learned potential PET-MAD (96 atoms): 826 s on 16 vCPUs (AMD EPYC).", "relaxations with a learned potential, and not DFT (96 atoms): 35 s on one shared H100.", "rev-vdW-DF2 relaxation of a slab, 6 runs (72 to 96 atoms): 31 to 395 s each on 16 vCPUs (AMD EPYC).", "rev-vdW-DF2 single point on a slab, with a search for lower electronic states, 3 runs (72 to 96 atoms): 15 to 350 s each on 16 vCPUs (AMD EPYC).", "r²SCAN+rVV10 single point on a slab, with a search for lower electronic states, 2 runs (72 to 96 atoms): 108 to 204 s each on 16 vCPUs (AMD EPYC).", "optB88-vdW single point on a slab, with a search for lower electronic states, 2 runs (72 to 96 atoms): 43 to 69 s each on 16 vCPUs (AMD EPYC).", "RPBE single point on a slab, with a search for lower electronic states, 2 runs (72 to 96 atoms): 35 to 43 s each on 16 vCPUs (AMD EPYC).", "rev-vdW-DF2 force constants of an adsorbate by finite differences in the DFT code, 4 runs (96 atoms): 597 to 1,674 s each on 16 vCPUs (AMD EPYC, Intel Xeon)."]}